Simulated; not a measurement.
{"formula": "Ag2PuCl6", "space_group": "P4_2/mnm", "property": "magnetic ground state among collinear orders", "method": {"name": "r²SCAN+U (U = 1 eV on Pu)", "program": "dft", "known_error": "Our tests don't give its error for the magnetic order of a compound of Np or Pu, and it can choose the wrong order, or give one to a crystal that really has none."}, "notes": ["The moments are spins alone, and a site's is that within a sphere whose radius is about 0.4 of its atom's shortest bond.", "A label such as Cl1 counts that element's sites, in the structure's order.", "The values with spin–orbit coupling rest on a further run, with no atom moved and the spins started along c. All the others leave it out. A small change in an actinide's spin doesn't show that the coupling matters little.", "The moments on plutonium are the spins alone, without the orbital moment, which opposes the spin and is usually as large or larger. The real moments on plutonium, and their order, may be quite different, or they may vanish."], "caution": "Some of these results are doubtful; see the notes after them.", "values": {"magnetic_order": "ferromagnetic", "kind_of_order_is_decided_in_this_method": false, "net_moment_μB_per_formula_unit": 4.0, "magnetisation_T": 0.19, "site_moments_μB": {"Ag": -0.04, "Pu": 3.98, "Cl1": -0.03, "Cl2": -0.03}, "with_spin_orbit": {"sizes_of_spin_moments_μB": {"Pu": 3.77}, "net_spin_moment_μB_per_formula_unit": 3.85}, "without_it_on_the_same_k_points": {"sizes_of_spin_moments_μB": {"Pu": 3.98}, "net_spin_moment_μB_per_formula_unit": 4.0}, "list_of_orders": [{"order": "spins opposed in half of the Pu–Pu pairs at 6.36 Å and all at 7.45 Å", "energy_meV_per_magnetic_atom": -0.1}, {"order": "spins opposed in half of the Pu–Pu pairs at 6.36 Å and none at 7.45 Å", "energy_meV_per_magnetic_atom": -0.1}, {"order": "spins opposed in half of the Pu–Pu pairs at 6.36 Å and half at 7.45 Å", "energy_meV_per_magnetic_atom": -0.1}, {"order": "parallel spins", "energy_meV_per_magnetic_atom": 0}, {"order": "spins opposed in all of the Pu–Pu pairs at 6.36 Å and half at 7.45 Å", "energy_meV_per_magnetic_atom": 0.3}]}, "structure": {"cell": {"a": 6.361, "c": 11.967}, "sites": [["Ag", "4e", 0, 0, 0.334], ["Pu", "2a", 0, 0, 0], ["Cl", "4f", 0.2921, 0.2921, 0], ["Cl", "8j", 0.3013, 0.3013, 0.3388]], "relaxed_in": "r²SCAN+U (U = 1 eV on Pu)", "starting_structure": "a calculated one from the Open Quantum Materials Database"}, "ground_state": {"method": "r²SCAN+U", "program": "dft", "energy_above_hull_meV_per_atom": 3}, "notes_on_the_results": {"notes": ["By their coarse meshes of k-points, the list's energies can be several meV off.", "The lowest orders that were compared lie within 1 meV per magnetic atom of each other, so in this method the crystal would order only below about 10 K, if at all, unless other pairs of spins couple more strongly.", "The magnetic order is undecided, since the lowest states are too close to rank with confidence. One of them has opposed spins and no net moment, and the values are for another.", "No state is clearly lower than this one, of those found from eight collinear starts. The list's distances and energies, per Pu, are from rougher runs with fewer k-points, on the structure relaxed from parallel spins. With the full k-points, and relaxed only where that promised a gain, the best other state lies 0.1 meV per Pu lower. That is so slight that parallel spins are shown by convention. In the rougher runs, an opposed order at −0.1 meV per Pu has a gap in r²SCAN+U that is 0.07 eV wider than parallel spins'. The list leaves out further states, from +0.8 up.", "An order of the f orbitals strains the crystal by up to 0.7% and shifts atoms by up to 0.04 Å, which is averaged out in the structure that is given.", "The electrons with a U may settle in several states, and this is the lowest that a search found in this cell. The orbitals with a U have less symmetry than the starting structure, and the atoms were free to follow. A run that starts from free atoms' orbitals, with high parallel spins, ends instead in another insulating state. That lies 7 meV per atom above the lowest state that a search of the orbitals finds, with both on a starting guess that a learned potential had relaxed and DFT hadn't."]}}